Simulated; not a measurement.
{"formula": "RbAsCl6", "space_group": "F-43m", "property": "band gap", "method": {"name": "HSE06, without phonons or spin–orbit coupling, but for the values that name the coupling", "program": "dft", "known_error": "In our tests on 150 semiconductors to which it gave 1 to 4 eV, HSE06 missed the measured gap by 0.3 eV on average, and was up to about 1 eV too narrow in ionic ones."}, "caution": "The crystal's structure or ground state is in some doubt; see the notes after the results.", "values": {"band_gap_eV": 1.85, "gap_type": "direct", "valence_top_at": "Γ", "conduction_bottom_at": "Γ", "least_direct_gap_eV": 1.85, "band_gap_with_spin_orbit_eV": 1.83}, "structure": {"cell": {"a": 9.745}, "sites": [["Rb", "4a", 0, 0, 0], ["As", "4c", 0.25, 0.25, 0.25], ["Cl", "24g", 0.0177, 0.25, 0.25]], "relaxed_in": "r²SCAN+rVV10", "starting_structure": "a calculated one, made by putting other elements into a structure from the Materials Project or the Crystallography Open Database and relaxing it with the learned potential PET-OMat"}, "ground_state": {"method": "r²SCAN+rVV10", "program": "dft", "energy_above_hull_meV_per_atom": 23, "band_gap_eV": 0.9, "magnetic_order": "none"}, "notes_on_the_results": {"notes": ["The gap with spin–orbit coupling is HSE06's, less the 0.02 eV that the coupling takes from the gap in r²SCAN on this structure.", "The remaining notes are on the crystal's structure and ground state.", "The crystal lies 23 meV per atom above another structure of this formula, one built by analogy with a form of CsAsCl₆, in space group C2/c."]}, "run_times": {"this_property": ["HSE06 single point (8 atoms, 4×4×4 k-mesh): 13 s on 16 vCPUs (Intel Xeon).", "r²SCAN single point, 2 runs (8 atoms): 6 s (4×4×4 k-mesh) and 9 s (6×6×6 k-mesh) on 4 vCPUs (Intel Xeon).", "r²SCAN single point with band energies, 2 runs (8 atoms, 5×5×5 k-mesh): 7 s (bands at 2 k-points) and 13 s (bands at 29 k-points) on 4 vCPUs (Intel Xeon).", "r²SCAN+SOC single point with band energies (8 atoms, 4×4×4 k-mesh, with a search for the band edges over many further k-points): 15 s on 16 vCPUs (Intel Xeon).", "Together these used 9.8 vCPU-minutes.", "Of these, the runs added for a study of the band edges with spin–orbit coupling (methods run: r²SCAN, r²SCAN+SOC) used 6.3 vCPU-minutes.", "A calculation may also rest on runs that weren't added for it."]}}